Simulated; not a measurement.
{"formula": "Sc3Rh2Ga3Ge", "space_group": "P-62m", "property": "relaxed structure and formation energy", "method": {"name": "r²SCAN", "program": "dft", "known_error": "On alloys and other crystals with few anions or none in our tests, it missed measured formation enthalpies by 0.05 eV per atom and volumes by 1.5% on average. Its competing phases and elements may have used any of our builds. Put on one zero, their energies agreed within 0.13 meV per atom in nine of ten, but about one magnetic run in fifty ended in another state."}, "notes": ["A learned potential took the relaxation's first steps, and DFT finished it. No distortion of lower symmetry was looked for, except any that an order of spins or orbitals brings, so the crystal may be unstable against one.", "The hull is built from a list of measured and predicted phases of these elements, in the same method. Most of those were relaxed by a learned potential and then loosely by DFT, which in a few left the potential's cell as it was.", "In our tests the cohesive energies of 22 transition metals missed by 0.4 eV per atom on average, and a compound carries its elements' errors in proportion.", "The states at the Fermi level are averaged over about 0.1 eV.", "The formation energy is relative to hcp Sc (ferromagnetic in r²SCAN, unlike the real metal; the moments lower that metal by about 40 meV per Sc atom), fcc Rh, α-Ga and diamond Ge.", "Our list of phases has no other structure of this formula, so none was compared."], "values": {"formation_energy_eV_per_atom": -0.786, "energy_above_hull_meV_per_atom": 131, "cohesive_energy_eV_per_atom": 4.71, "band_gap_eV": 0.0, "states_at_fermi_level_per_eV_per_atom": 0.51, "unenhanced_sommerfeld_coefficient_mJ_per_K2_per_mol_of_atoms": 1.19, "density_g_per_cm3": 6.67, "volume_Å3_per_atom": 17.21, "magnetic_order": "none", "dimensions_of_bonding": 3, "is_polar": false, "nearest_neighbours_Å": {"Rh–Ga": 2.59, "Ga–Ge": 2.65, "Sc–Ge": 2.8}, "neighbours": {"Sc": "1 Ge at 2.80 Å, 4 Rh at 2.81 Å, 6 Ga (2 at 2.93 and 4 at 3.06 Å) and 2 Sc at 3.55 Å", "Rh": "3 Ga at 2.59 Å and 6 Sc at 2.81 Å", "Ga": "2 Rh at 2.59 Å, 2 Ge at 2.65 Å and 6 Sc (2 at 2.93 and 4 at 3.06 Å)", "Ge": "6 Ga at 2.65 Å and 3 Sc at 2.80 Å"}, "shortest_distances_of_other_pairs_Å": {"Ga–Ga": 3.41, "Rh–Rh": 3.55, "Ge–Ge": 3.55}, "lowest_mixture_of_other_formulas": [{"formula": "Sc3RhGa5", "space_group": "P-62m", "share_of_atoms": 0.444, "formation_energy_eV_per_atom": -0.812, "structure_is_by_analogy": true}, {"formula": "ScRhGe", "space_group": "P-62m", "share_of_atoms": 0.333, "formation_energy_eV_per_atom": -1.055, "structure_is_from": "the Materials Project"}, {"formula": "Sc6Rh5Ga7", "space_group": "P6_3/mcm", "share_of_atoms": 0.222, "formation_energy_eV_per_atom": -0.919, "structure_is_by_analogy": true}], "energy_above_that_mixture_meV_per_atom": 131}, "structure": {"cell": {"a": 7.097, "c": 3.551}, "sites": [["Sc", "3f", 0.394, 0, 0], ["Rh", "2d", "1/3", "2/3", 0.5], ["Ga", "3g", 0.7228, 0, 0.5], ["Ge", "1a", 0, 0, 0]], "relaxed_in": "r²SCAN", "before_relaxation": {"source": "a calculated one from the Open Quantum Materials Database", "space_group": "P-62m", "cell": {"a": 7.248, "c": 3.455}, "sites": [["Sc", "3f", 0.3883, 0, 0], ["Rh", "2d", "1/3", "2/3", 0.5], ["Ga", "3g", 0.715, 0, 0.5], ["Ge", "1a", 0, 0, 0]]}}, "notes_on_the_results": {"notes": ["No lower state came from starting with parallel or opposed spins."]}, "run_times": {"relaxation_and_ground_state": ["The learned potential PET-MAD, first guess at the structure, which DFT may not use (9 atoms): 11 s on 4 vCPUs (AMD EPYC).", "r²SCAN single point, 10 runs: from 13 s (9 atoms, 250 k-points, light settings) to 44 s (18 atoms, 5×5×5 k-mesh, spin-polarised, light settings) on 4 vCPUs (Intel Xeon), summing to 4.7 min.", "r²SCAN single point, 2 runs (18 atoms, 180 k-points, spin-polarised, light settings): 19 to 21 s each on 16 vCPUs (AMD EPYC).", "r²SCAN relaxation, 2 runs (9 atoms): 23 s (297 k-points, 3 steps) and 51 s (275 k-points, 9 steps) on 4 vCPUs (Intel Xeon).", "r²SCAN single point with band energies (9 atoms, 396 k-points, bands at 158 k-points): 8 s on 16 vCPUs (AMD EPYC).", "Together these used 37 vCPU-minutes."]}}